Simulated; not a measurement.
{"formula": "HfIrZnAl", "space_group": "F-43m", "property": "band gap", "method": {"name": "HSE06, without phonons or spin–orbit coupling, but for the values that name the coupling", "program": "dft", "known_error": "In our tests on nine compounds of Pd, Pt or Ir without moments, none an oxide, fluoride or chloride, HSE06 missed the measured gap by 0.3 eV on average, either way."}, "notes": ["In our tests on eight semiconductors of Ru or Ir, HSE06's gaps were 0.3 eV wider than measured on average, and r²SCAN's were the nearer in six.", "The change that spin–orbit coupling makes to the gap is from HSE06 made self-consistent with it."], "structure": {"cell": {"a": 6.303}, "sites": [["Hf", "4a", 0, 0, 0], ["Ir", "4c", 0.25, 0.25, 0.25], ["Zn", "4d", 0.75, 0.75, 0.75], ["Al", "4b", 0.5, 0.5, 0.5]], "relaxed_in": "r²SCAN", "starting_structure": "a calculated one from the Alexandria database"}, "values": {"band_gap_eV": 0.37, "gap_type": "indirect", "valence_top_at": "L", "conduction_bottom_at": "X", "least_direct_gap_eV": 1.2, "least_direct_gap_at": "L", "band_gap_with_spin_orbit_eV": 0.43, "least_direct_gap_with_spin_orbit_eV": 1.17}, "ground_state": {"method": "r²SCAN", "program": "dft", "energy_above_hull_meV_per_atom": 76, "band_gap_eV": 0.12, "band_gap_with_spin_orbit_eV": 0.15, "magnetic_order": "none"}, "run_times": {"this_property": ["HSE06 single point with band energies (4 atoms, 6×6×6 k-mesh, bands at 1 k-point): 11 s on 16 vCPUs (AMD EPYC).", "HSE06 single point (4 atoms, 4×4×4 k-mesh): 5 s on 16 vCPUs (AMD EPYC).", "HSE06+SOC single point (4 atoms, 4×4×4 k-mesh): 14 s on 16 vCPUs (AMD EPYC).", "Together these used 8.0 vCPU-minutes."]}}